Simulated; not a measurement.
{"formula": "LaZnAs2", "space_group": "P4/nmm", "property": "Bader charges", "method": {"name": "r²SCAN, with Bader's analysis of the density", "program": "our DFT code", "known_error": "In our tests on over 100 crystals, our DFT code's and VASP's mean charges of an element differed by 0.01 e in the median, and by about 0.3 e at most, in perchlorates, where our DFT code's match a calculation with all the electrons."}, "notes": ["Sites are numbered by element in the order of the structure's list, and are given only where an element's atoms differ by 0.05 e or more.", "A Bader charge is not an oxidation state: in a salt it's usually smaller, and in an alloy it also counts how the atoms share the space.", "Our own script averages the atoms' charges, and gives any maximum of the density on a bond between two like atoms of a non-metal or metalloid to those atoms.", "Electrons between the atoms, as in an electride, count as an atom's unless the density has a maximum there."], "values": {"mean_charges_e": {"La": 1.54, "Zn": 0.42, "As": -0.98}, "charges_of_unlike_sites_e": {"As1": -0.79, "As2": -1.17}, "mean_basin_volumes_Å3": {"La": 22.4, "Zn": 14.4, "As": 26.2}}, "structure": {"origin_choice": 2, "cell": {"a": 4.156, "c": 10.322}, "sites": [["La", "2c", 0.25, 0.25, 0.284], ["Zn", "2a", 0.75, 0.25, 0], ["As", "2b", 0.75, 0.25, 0.5], ["As", "2c", 0.25, 0.25, 0.8522]], "relaxed_in": "r²SCAN", "starting_structure": "a calculated one from the Alexandria database"}, "ground_state": {"method": "r²SCAN", "program": "our DFT code", "energy_above_hull_meV_per_atom": 134, "magnetic_order": "none"}, "run_times": {"this_property": ["Our DFT code, r²SCAN single point with Bader charges (8 atoms, 486 k-points): 32 s on 4 vCPUs (Intel Xeon)."]}}